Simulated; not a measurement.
{"formula": "MnZr2TaO8", "space_group": "C2/m", "property": "relaxed structure and formation energy", "method": {"name": "r²SCAN+U (U = 1.7 eV on Mn)", "program": "dft", "known_error": "On oxides and halides with a U in our tests, it missed measured formation enthalpies by 0.03 eV per atom and volumes by 1% on average. Its competing phases and elements may have used one too. Put on one zero, their energies agreed within 0.13 meV per atom in nine of ten, but about one magnetic run in fifty ended in another state."}, "notes": ["A learned potential took the relaxation's first steps, and DFT finished it. No distortion of lower symmetry was looked for, except any that an order of spins or orbitals brings, so the crystal may be unstable against one.", "The values with spin–orbit coupling rest on a further run, with no atom moved and the spins started along c. All the others leave it out.", "The hull is built from a list of measured and predicted phases of these elements, in the same method. Most of those were relaxed by a learned potential and then loosely by DFT, which in a few left the potential's cell as it was.", "The energies of the metals with a U, and of O₂, F₂ and Cl₂, each have a shift that is fitted to measured formation enthalpies.", "A label such as O1 counts that element's sites, in the structure's order.", "Our list of phases has no other structure of this formula, so none was compared.", "In our tests on oxides, the gap in r²SCAN with a U missed measured ones by 0.5 eV on average, and was about as often too wide as too narrow.", "r²SCAN+U can choose the wrong magnetic order, or give one to a crystal that really has none."], "caution": "Some of these results are doubtful; see the notes after them.", "values": {"formation_energy_eV_per_atom": -3.222, "energy_above_hull_meV_per_atom": 56, "band_gap_eV": 1.36, "gap_is_direct": false, "least_direct_gap_eV": 1.6, "density_g_per_cm3": 6.27, "volume_Å3_per_atom": 12.05, "magnetic_order": "ferromagnetic", "kind_of_order_is_decided_in_this_method": false, "net_moment_μB_per_formula_unit": 4.0, "formation_energy_with_spin_orbit_eV_per_atom": -3.221, "band_gap_with_spin_orbit_eV": 1.36, "dimensions_of_bonding": 3, "is_polar": false, "nearest_neighbours_Å": {"Ta–O": 1.95, "Mn–O": 1.96, "Zr–O": 2.05}, "neighbours": {"Mn": "6 O (2 at 1.96, 2 at 1.97 and 2 at 2.31 Å) [MnO₆ octahedron, uneven bonds, angles 75 to 105°]", "Zr": "6 O at 2.05 to 2.16 Å [ZrO₆ octahedron, angles 79 to 100°]", "Ta": "6 O (2 at 1.95, 2 at 1.98 and 2 at 2.04 Å) [TaO₆ octahedron, angles 82 to 98°]", "O1": "1 Mn at 1.96 Å and 2 Zr at 2.08 Å", "O2": "1 Ta at 1.98 Å and 2 Zr at 2.11 Å", "O3": "1 Mn at 1.97 Å, 1 Ta at 2.04 Å and 1 Zr at 2.16 Å", "O4": "1 Ta at 1.95 Å, 1 Zr at 2.05 Å (Ta–O–Zr 139°) and 1 Mn at 2.31 Å"}, "shortest_distances_of_other_pairs_Å": {"Zr–Zr": 3.14, "Mn–Ta": 3.2, "Mn–Zr": 3.65, "Zr–Ta": 3.7}, "lowest_mixture_of_other_formulas": [{"formula": "ZrO2", "space_group": "P2_1/c", "share_of_atoms": 0.5, "formation_energy_eV_per_atom": -3.841, "structure_is_from": "the Materials Project"}, {"formula": "MnTaO4", "space_group": "P-1", "share_of_atoms": 0.5, "formation_energy_eV_per_atom": -2.714, "structure_is_from": "the Materials Project"}], "energy_above_that_mixture_meV_per_atom": 56}, "structure": {"cell": {"a": 6.813, "b": 6.64, "c": 6.401, "beta": 92.61}, "sites": [["Mn", "2a", 0, 0, 0], ["Zr", "4i", 0.4939, 0, 0.2451], ["Ta", "2c", 0, 0, 0.5], ["O", "4g", 0, 0.2953, 0], ["O", "4h", 0, 0.2986, 0.5], ["O", "4i", 0.1769, 0, 0.252], ["O", "4i", 0.205, 0, 0.7226]], "relaxed_in": "r²SCAN+U (U = 1.7 eV on Mn)", "before_relaxation": {"source": "a calculated one from the Alexandria database", "space_group": "C2/m", "cell": {"a": 6.901, "b": 6.739, "c": 6.455, "beta": 92.49}, "sites": [["Mn", "2a", 0, 0, 0], ["Zr", "4i", 0.4949, 0, 0.2456], ["Ta", "2c", 0, 0, 0.5], ["O", "4g", 0, 0.2964, 0], ["O", "4h", 0, 0.2978, 0.5], ["O", "4i", 0.1774, 0, 0.2532], ["O", "4i", 0.2039, 0, 0.7222]]}}, "notes_on_the_results": {"notes": ["Through its 6 O, Mn shares edges with 2 Ta, and corners with 8 Zr. Through its 6 O, Zr shares edges with 2 Zr, and corners with 4 Mn and 4 Ta. Through its 6 O, Ta shares edges with 2 Mn, and corners with 8 Zr.", "The formation energy is relative to Mn's fitted energy, ω-Zr (not its usual form), bcc Ta and O₂'s fitted energy.", "The magnetic order is undecided, since the lowest states are too close to rank with confidence.", "Occupations of the d shells' natural orbitals, out of 1 for each spin, with U = 1.7 eV on Mn: Mn, majority 1.00 × 2, 0.99, 0.98, 0.45 and minority 0.24, 0.13, 0.08, 0.06, 0.05.", "The electrons with a U may settle in several states, and this is the lowest that a search found in this cell.", "The band gap is indirect, from a point near k = (0.01, 0.63, −0.48) to the zone-boundary point k = (1, 0, 0). Both edges of the gap belong to the majority spin. The least direct gap within one spin lies at a point near k = (0.83, 0, 0.26). Here k is in the reciprocal axes of the conventional cell."]}, "run_times": {"relaxation_and_ground_state": ["The learned potential PET-OMat, first guess at the structure, which DFT may not use (12 atoms): 8 s on 4 vCPUs (Intel Xeon).", "r²SCAN+U single point, 14 runs (spin-polarised): from 9 s (12 atoms, 32 k-points, light settings) to 24 s (24 atoms, 24 k-points, light settings) on 4 vCPUs (AMD EPYC), summing to 3.1 min.", "r²SCAN+U single point, 6 runs (spin-polarised): from 9 s (24 atoms, 24 k-points, light settings) to 38 s (48 atoms, 64 k-points) on 16 vCPUs (AMD EPYC), summing to 1.8 min.", "r²SCAN+U search for the lowest filling of the orbitals, 2 runs (12 atoms, 18 k-points, spin-polarised, light settings): 7 to 9 s each on 4 vCPUs (AMD EPYC).", "r²SCAN+U relaxation (12 atoms, 64 k-points, spin-polarised, 7 steps): 11 s on 16 vCPUs (AMD EPYC).", "r²SCAN+U single point with band energies, 3 runs (12 atoms, 256 k-points, spin-polarised): from 13 s (bands at 30 k-points) to 23 s (bands at 150 k-points) on 16 vCPUs (AMD EPYC), summing to 53 s.", "r²SCAN+U single point with band energies (12 atoms, 45 k-points, bands at 16 k-points, spin-polarised): 14 s on 4 vCPUs (AMD EPYC).", "r²SCAN+U+SOC single point with band energies (12 atoms, 45 k-points, bands at 16 k-points): 26 s on 16 vCPUs (AMD EPYC).", "Together these used 68 vCPU-minutes."]}}